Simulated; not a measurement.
{"formula": "K2TeSe3", "space_group": "P2_1/c", "property": "band gap under pressure", "method": {"name": "r²SCAN+rVV10, from cells of slightly less and more volume with the shape and atoms relaxed, at 0 K", "program": "dft", "known_error": "In our tests of r²SCAN on nine mostly stiff crystals without moments, the gap's dE/d ln V was on average 1.0 eV from the measured one and its dE/dP 7 meV per GPa, though a soft crystal's error per GPa can be many times that."}, "notes": ["The slopes leave out spin–orbit coupling, which can change them.", "The remaining notes are on the crystal's structure and ground state.", "The gap in r²SCAN+rVV10 is typically 20 to 30% too narrow, by our tests."], "caution": "Some of these results are doubtful; see the notes after them.", "values": {"gap_slope_with_pressure_meV_per_GPa": -81.0, "gap_slope_with_log_volume_eV": 1.06, "least_direct_gap_slope_with_log_volume_eV": 0.6, "hydrostatic_bulk_modulus_GPa": 13.1}, "structure": {"cell": {"a": 10.028, "b": 6.551, "c": 13.052, "beta": 105.22}, "sites": [["K", "4e", 0.0095, 0.2449, 0.1253], ["K", "4e", 0.3349, 0.2371, 0.4508], ["Te", "4e", 0.2868, 0.718, 0.1659], ["Se", "4e", 0.0278, 0.7424, 0.1319], ["Se", "4e", 0.3238, 0.7368, 0.4844], ["Se", "4e", 0.3441, 0.1513, 0.7032]], "relaxed_in": "r²SCAN+rVV10", "starting_structure": "a calculated one from the Materials Project"}, "ground_state": {"method": "r²SCAN+rVV10", "program": "dft", "energy_above_hull_meV_per_atom": 8, "band_gap_eV": 2.0, "band_gap_with_spin_orbit_eV": 1.92, "magnetic_order": "none"}, "notes_on_the_results": {"notes": ["With 2% less and more volume (steps of 0.02 in ln V), and the shape and atoms relaxed, the pressure changes by +0.27 and −0.25 GPa, which is a bulk modulus of 13.1 GPa. Each 1% of volume changes a by 0.42%, b by 0.29% and c by 0.31%, and the angles too.", "The r²SCAN+rVV10 gap changes by −22 meV when squeezed and by +20 meV when stretched, so dE/d ln V is 1.06 eV and dE/dP is −81.0 meV per GPa.", "The least direct gap changes by −12 meV when squeezed and by +12 meV when stretched, so its dE/d ln V is 0.60 eV and its dE/dP is −45.8 meV per GPa.", "A slope of under 1 eV in the volume is within the method's error, so even its sign is unsure."]}, "run_times": {"this_property": ["r²SCAN+rVV10 relaxation in a fixed cell, 9 runs (24 atoms, 50 k-points): from 16 s (1 step) to 95 s (5 steps) on 16 vCPUs, summing to 8.5 min.", "r²SCAN+rVV10 single point with band energies, 3 runs (24 atoms, 12 k-points, bands at 41 k-points): 18 to 43 s each on 16 vCPUs, summing to 96 s.", "Together these used 2.7 vCPU-hours."]}}